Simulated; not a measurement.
{"material": "amorphous Ta₀.₇Pr₀.₃O₂.₂ on GaN", "family": "amorphous insulators on GaN and silicon carbide", "design": {"channel": "GaN", "host": "Ta", "guest": "Pr", "share": 0.3, "nitrogen": 0}, "what": "one cell of amorphous Ta₀.₇Pr₀.₃O₂.₂", "formula": "Pr9Ta21O66", "method": "Quenched from the melt with the learned potential PET-MAD, which also gave the vibrations, and relaxed with its cell in r²SCAN (our DFT code). The gap with vibrations is from one snapshot, so its difference from the gap at rest is noisy. A gap is at Γ. It passes over one filled level for every 20 anions, and up to as many empty ones that are spread over fewer than ten atoms. The optical permittivity is from r²SCAN in VASP.", "check_against_measurements": {"summary": "Barriers for holes were compared with 18 photoemission values from three groups, mostly of simple oxides on GaN. A change of insulator within one group's values was 0.63 eV off, against 1.03 eV for predicting no change, but among the metal oxides alone it was hardly better than predicting no change. Barriers for electrons failed the same check (1.6 eV off, no better than no change), and oxynitrides, the interface's own dipole and the other properties are unchecked.", "properties": {"barrier for holes": {"bar": "missed, with an error in a change of 0.63 eV, where 0.5 was allowed and predicting no change gives 1.03", "least_change_taken_as_resolved": "0.65 eV"}}, "failed": {"barrier for electrons": "an error in a change of 1.63 eV, against a bar of 0.50 and 1.60 for predicting no change"}}, "known_limit": "Against 12 measured cases on GaN and SiC, ten of this method's conduction edges were within about 0.8 eV, as often high as low. MgO's was about 3 eV too low, and that of an oxide of Al and Ti 1.5 eV too high. So a change in the barrier for electrons between insulators was no better than predicting none. Where our DFT code holds a lanthanide's 4f shell in the core, it uses pslibrary's PAW files with an added f projector. That projector was set by agreement with VASP, so a repeat in VASP isn't wholly independent.", "caveats": ["The learned potential treated Pr as La. DFT has Pr with its 4f shell in the core, so the edges leave out any 4f levels.", "By our own rule, a cell is partly crystallised if its cations' strongest Bragg peak is over half a perfect crystal's. Glassy ones have 0.15 to 0.4 of it, and some lie between.", "The hybrid's gaps of these glasses can miss those of real films by about 2 eV either way. Silica's is 9.9 eV against a measured 8.9 (Afanas'ev and Stesmans, 2000), and MgO's barriers on GaN are 2.3 eV for holes and 0.1 for electrons, against a measured 1.2 and 2.8 (Supardan and colleagues, 2019)."], "quench_ps": 13.8, "partly_crystallised": false, "density_g_cm3": 7.353, "optical_permittivity_zz": 4.108, "gap_ev": {"r2scan": 4.248, "hse06": 5.328, "dielectric_dependent_pbe0": 6.035, "dielectric_dependent_pbe0_with_vibrations": 5.623}, "cations": {"Pr": {"anions_around": 7.333, "median_bond_angstrom": 2.476}, "Ta": {"anions_around": 5.857, "median_bond_angstrom": 1.993}}, "largest_force_left_ev_angstrom": 0.036, "structure_from_learned_potential": {"lattice_angstrom": [[11.278, 0.0, 0.0], [0.0, 11.278, 0.0], [0.0, 0.0, 11.278]], "sites_fractional": [["Ta", 0.4476, 0.5468, 0.9425], ["O", 0.9021, 0.294, 0.8821], ["Ta", 0.8347, 0.3798, 0.751], ["O", 0.3714, 0.1675, 0.1024], ["O", 0.7296, 0.4306, 0.601], ["O", 0.1622, 0.0204, 0.5398], ["Ta", 0.4598, 0.4812, 0.4086], ["Pr", 0.4132, 0.7928, 0.4841], ["Ta", 0.0423, 0.0061, 0.0573], ["Ta", 0.3261, 0.6053, 0.1895], ["Ta", 0.2233, 0.34, 0.3182], ["Ta", 0.8479, 0.2859, 0.0524], ["Ta", 0.0464, 0.1713, 0.5834], ["O", 0.8251, 0.7511, 0.8991], ["O", 0.2939, 0.5197, 0.0342], ["O", 0.3157, 0.3953, 0.4636], ["O", 0.0853, 0.3695, 0.3971], ["O", 0.6189, 0.7778, 0.5795], ["Pr", 0.6384, 0.7731, 0.0245], ["O", 0.9611, 0.4141, 0.065], ["O", 0.7656, 0.6392, 0.1156], ["O", 0.2475, 0.1826, 0.345], ["O", 0.0092, 0.1312, 0.4191], ["O", 0.474, 0.6317, 0.11], ["O", 0.1691, 0.5258, 0.6665], ["O", 0.5485, 0.3451, 0.4518], ["Ta", 0.2642, 0.2335, 0.9997], ["O", 0.1849, 0.2043, 0.6671], ["O", 0.5051, 0.3895, 0.9838], ["Ta", 0.6508, 0.2662, 0.5648], ["O", 0.2401, 0.775, 0.6089], ["O", 0.7915, 0.9711, 0.474], ["O", 0.4736, 0.5735, 0.5451], ["O", 0.56, 0.1058, 0.8644], ["O", 0.6913, 0.1069, 0.2958], ["Ta", 0.1748, 0.0081, 0.3715], ["O", 0.6004, 0.5382, 0.3176], ["O", 0.4643, 0.9512, 0.6262], ["O", 0.5296, 0.2991, 0.7001], ["O", 0.2605, 0.756, 0.1448], ["Ta", 0.5024, 0.9669, 0.7875], ["O", 0.4471, 0.9063, 0.0752], ["O", 0.056, 0.6264, 0.9861], ["O", 0.3674, 0.4386, 0.256], ["Pr", 0.1587, 0.968, 0.7538], ["O", 0.1547, 0.1122, 0.9609], ["O", 0.5999, 0.113, 0.5319], ["Pr", 0.3087, 0.3692, 0.6856], ["O", 0.7506, 0.2216, 0.7031], ["O", 0.976, 0.9469, 0.8866], ["Ta", 0.3184, 0.8359, 0.0017], ["O", 0.7048, 0.226, 0.9729], ["O", 0.3709, 0.6414, 0.3486], ["O", 0.372, 0.2521, 0.8704], ["O", 0.1227, 0.035, 0.1953], ["O", 0.4248, 0.5159, 0.782], ["O", 0.8073, 0.7605, 0.3182], ["Ta", 0.7459, 0.9098, 0.3053], ["O", 0.5822, 0.9073, 0.3876], ["O", 0.6647, 0.9215, 0.1612], ["O", 0.8926, 0.249, 0.2178], ["O", 0.3457, 0.9509, 0.8529], ["Ta", 0.7371, 0.5238, 0.2213], ["O", 0.7298, 0.3863, 0.1303], ["Ta", 0.848, 0.1481, 0.3366], ["Ta", 0.5667, 0.2818, 0.87], ["O", 0.7934, 0.2558, 0.4596], ["O", 0.6841, 0.9733, 0.7169], ["Pr", 0.8162, 0.0764, 0.8358], ["O", 0.8892, 0.9933, 0.2647], ["O", 0.9758, 0.0681, 0.6858], ["Pr", 0.4894, 0.045, 0.2297], ["O", 0.3327, 0.9572, 0.3542], ["Pr", 0.6196, 0.5985, 0.7003], ["Pr", 0.9264, 0.4651, 0.4946], ["O", 0.9738, 0.8458, 0.0898], ["O", 0.9163, 0.1184, 0.0368], ["Ta", 0.6495, 0.944, 0.5561], ["O", 0.1077, 0.8601, 0.3591], ["O", 0.1872, 0.3242, 0.1406], ["O", 0.5963, 0.608, 0.9077], ["O", 0.0543, 0.7624, 0.7676], ["O", 0.877, 0.5243, 0.3062], ["O", 0.3593, 0.7076, 0.9135], ["Ta", 0.9788, 0.7721, 0.9276], ["O", 0.5608, 0.8286, 0.8407], ["O", 0.0249, 0.6555, 0.4979], ["O", 0.9606, 0.3095, 0.6322], ["Ta", 0.1153, 0.6733, 0.6352], ["Ta", 0.1165, 0.4744, 0.044], ["Pr", 0.0038, 0.716, 0.2692], ["O", 0.1678, 0.3721, 0.9217], ["O", 0.1592, 0.8855, 0.9719], ["O", 0.1531, 0.5476, 0.2072], ["O", 0.8992, 0.5266, 0.7217], ["O", 0.6872, 0.4089, 0.8314]]}, "structure_after_r2scan": {"lattice_angstrom": [[10.816, 0.07, 0.262], [0.07, 11.615, 0.148], [0.262, 0.148, 11.018]], "sites_fractional": [["Ta", 0.43, 0.5588, 0.9224], ["O", 0.9014, 0.3166, 0.8994], ["Ta", 0.8431, 0.3842, 0.7538], ["O", 0.3708, 0.1621, 0.0887], ["O", 0.7534, 0.4244, 0.5859], ["O", 0.1588, 0.0159, 0.5482], ["Ta", 0.4763, 0.487, 0.411], ["Pr", 0.4363, 0.7839, 0.4794], ["Ta", 0.0186, 0.9982, 0.078], ["Ta", 0.32, 0.5984, 0.1956], ["Ta", 0.2492, 0.3239, 0.3262], ["Ta", 0.8378, 0.2791, 0.0641], ["Ta", 0.0491, 0.1718, 0.573], ["O", 0.8195, 0.745, 0.893], ["O", 0.2797, 0.527, 0.0368], ["O", 0.333, 0.3941, 0.4725], ["O", 0.1079, 0.318, 0.4351], ["O", 0.6479, 0.7856, 0.568], ["Pr", 0.6364, 0.7544, 0.0383], ["O", 0.9357, 0.4222, 0.0949], ["O", 0.7706, 0.606, 0.091], ["O", 0.3073, 0.1789, 0.3376], ["O", 0.0244, 0.1092, 0.4062], ["O", 0.4668, 0.6318, 0.1035], ["O", 0.1432, 0.5193, 0.6431], ["O", 0.577, 0.3515, 0.4348], ["Ta", 0.2505, 0.2313, 0.0022], ["O", 0.1846, 0.1888, 0.6708], ["O", 0.4937, 0.406, 0.9679], ["Ta", 0.656, 0.2728, 0.5643], ["O", 0.2498, 0.7483, 0.5847], ["O", 0.8047, 0.9796, 0.4453], ["O", 0.5094, 0.5772, 0.5417], ["O", 0.5546, 0.1201, 0.8429], ["O", 0.6974, 0.1118, 0.2797], ["Ta", 0.1672, 0.9864, 0.3752], ["O", 0.6094, 0.5465, 0.3006], ["O", 0.4756, 0.9412, 0.6241], ["O", 0.5201, 0.3155, 0.6853], ["O", 0.2365, 0.7428, 0.1561], ["Ta", 0.5033, 0.977, 0.7901], ["O", 0.4331, 0.8955, 0.1028], ["O", 0.043, 0.6243, 0.0016], ["O", 0.3759, 0.4373, 0.256], ["Pr", 0.144, 0.9903, 0.772], ["O", 0.1386, 0.115, 0.9652], ["O", 0.6106, 0.1213, 0.535], ["Pr", 0.2867, 0.3663, 0.6889], ["O", 0.739, 0.239, 0.7235], ["O", 0.9584, 0.9472, 0.8992], ["Ta", 0.3076, 0.8375, 0.016], ["O", 0.6895, 0.2339, 0.974], ["O", 0.3724, 0.6336, 0.3545], ["O", 0.362, 0.2608, 0.8661], ["O", 0.14, 0.0198, 0.1932], ["O", 0.3761, 0.5222, 0.7764], ["O", 0.7908, 0.7658, 0.283], ["Ta", 0.7468, 0.917, 0.2747], ["O", 0.5886, 0.9167, 0.3749], ["O", 0.6731, 0.9349, 0.1278], ["O", 0.915, 0.2401, 0.221], ["O", 0.3422, 0.9565, 0.8627], ["Ta", 0.756, 0.5042, 0.2146], ["O", 0.712, 0.3574, 0.1615], ["Ta", 0.8531, 0.14, 0.3407], ["Ta", 0.5636, 0.2951, 0.86], ["O", 0.8246, 0.2373, 0.4751], ["O", 0.7004, 0.9754, 0.7057], ["Pr", 0.7955, 0.0797, 0.8485], ["O", 0.9056, 0.9972, 0.2324], ["O", 0.958, 0.0844, 0.686], ["Pr", 0.4763, 0.0515, 0.231], ["O", 0.3345, 0.939, 0.3598], ["Pr", 0.6739, 0.6104, 0.6851], ["Pr", 0.9619, 0.4635, 0.4979], ["O", 0.9561, 0.8344, 0.0971], ["O", 0.8975, 0.1197, 0.0356], ["Ta", 0.6604, 0.9503, 0.5484], ["O", 0.0898, 0.8519, 0.3748], ["O", 0.1879, 0.3211, 0.1549], ["O", 0.5785, 0.6326, 0.8732], ["O", 0.0627, 0.7689, 0.7704], ["O", 0.8839, 0.5316, 0.3181], ["O", 0.3457, 0.7197, 0.9146], ["Ta", 0.9743, 0.7706, 0.9316], ["O", 0.5817, 0.8706, 0.878], ["O", 0.0104, 0.6641, 0.4976], ["O", 0.9744, 0.3136, 0.6488], ["Ta", 0.1092, 0.674, 0.6306], ["Ta", 0.1019, 0.4737, 0.0608], ["Pr", 0.0048, 0.7077, 0.2684], ["O", 0.1496, 0.374, 0.9347], ["O", 0.1456, 0.889, 0.9835], ["O", 0.1415, 0.5349, 0.2288], ["O", 0.8891, 0.5379, 0.7162], ["O", 0.6798, 0.4251, 0.8212]]}, "run_times": ["r²SCAN and HSE06 on the channel's crystal in our DFT code (4 atoms): 11 s on 16 vCPUs (Intel Xeon).", "melt, quench and vibrations of the glass with PET-MAD, 6 runs (96 atoms): 1,158 to 1,336 s each on 4 vCPUs (Intel Xeon).", "r²SCAN relaxation of the glass in our DFT code, 6 runs (96 atoms): 269 to 815 s each on 16 vCPUs (Intel Xeon).", "levels of the glass in our DFT code, once with HSE06 and twice with dielectric-dependent PBE0, 6 runs (96 atoms): 263 to 403 s each on 16 vCPUs (Intel Xeon).", "melt and quench of the insulator on the channel with PET-MAD, 10 runs (273 atoms): 866 to 1,313 s each on 16 vCPUs (AMD EPYC, Intel Xeon).", "r²SCAN relaxation of the stack in our DFT code, 10 runs (363 atoms): 395 to 1,153 s each on 16 vCPUs (Intel Xeon)."]}